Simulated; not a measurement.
{"formula": "CaMnNiGe2", "space_group": "I-4m2", "property": "altermagnetism and spin splitting", "method": {"name": "r²SCAN", "program": "dft", "known_error": "Its classing of a given order agreed with a second analysis for all 137 antiferromagnets in our tests, so it is as sure as the calculated order and structure."}, "notes": ["In the calculated order, spins are opposed in half of the Mn–Mn pairs at 4.03 Å and in all at 5.70 Å. The real crystal's pattern can be another.", "The remaining notes are on the crystal's structure and ground state.", "r²SCAN can give a metal moments that are too large, or that the real one lacks, and can choose the wrong order."], "caution": "The crystal's structure or ground state is in some doubt; see the notes after the results.", "structure": {"cell": {"a": 4.029, "c": 10.642}, "sites": [["Ca", "2a", 0, 0, 0], ["Mn", "2c", 0, 0.5, 0.25], ["Ni", "2d", 0, 0.5, 0.75], ["Ge", "4e", 0, 0, 0.3803]], "relaxed_in": "r²SCAN", "starting_structure": "a calculated one from the Alexandria database"}, "values": {"is_altermagnet": false, "largest_spin_moment_within_a_sphere_μB": 3.44}, "ground_state": {"method": "r²SCAN", "program": "dft", "energy_above_hull_meV_per_atom": 28, "magnetic_order": "antiferromagnetic"}, "notes_on_the_results": {"notes": ["It isn't an altermagnet, since a translation takes one spin's atoms to the other's, which makes the two spins' bands the same at every k-point. None of the orders that were searched is one.", "The remaining notes are on the crystal's structure and ground state.", "In its magnetic order, a distortion strains the crystal by up to 0.5% and shifts atoms by up to 0.01 Å, which is averaged out in the structure that is given."]}}